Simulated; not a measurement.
{"material": "amorphous Co₃₉Fe₃₄B₂₂P₅", "nominal_atomic_percent": {"B": 22.0, "Co": 39.0, "Fe": 34.0, "P": 5.0}, "how_its_cells_were_made": "The learned potential PET-OMat-S 1.0 cooled 4 melts of about 100 atoms (starting temperature 2400 to 2600 K) at 67 to 72 K/ps, with its pressure corrected to DFT's, to 45% of their starting temperature, and then to 300 K in a few ps. VASP, in r²SCAN at one k-point, with collinear spin from a ferromagnetic start, then relaxed each glass's atoms and volume at 0 K. So fast a quench leaves more disorder than a real glass has, and the composition may really crystallise or unmix.", "cell": "Number 3 of 4. One cell's values scatter about the glass's.", "atoms_in_the_cell": {"B": 22, "Co": 39, "Fe": 34, "P": 5}, "structure": {"method": "A learned potential's quench, relaxed in r²SCAN by VASP.", "cubic_cell_side_angstrom": 9.984, "positions_angstrom": {"B": [[3.7, 0.48, 1.48], [5.67, 0.07, 8.47], [7.07, 3.5, 5.43], [3.52, 1.77, 7.84], [6.34, 2.29, 0.65], [5.67, 6.99, 6.94], [2.25, 3.8, 9.82], [3.42, 2.95, 3.61], [1.49, 7.83, 4.65], [0.12, 6.5, 9.44], [5.35, 6.15, 1.01], [7.13, 6.06, 0.49], [7.45, 2.69, 9.24], [5.38, 5.63, 3.99], [2.47, 8.74, 9.1], [0.52, 3.17, 0.29], [6.12, 8.63, 9.36], [9.22, 4.46, 7.37], [0.3, 3.57, 2.15], [6.49, 3.29, 2.12], [8.84, 1.13, 3.92], [7.12, 5.02, 4.43]], "Co": [[1.74, 0.13, 0.88], [5.62, 3.61, 4.0], [5.89, 6.65, 9.01], [2.78, 9.44, 5.04], [0.07, 6.53, 7.32], [4.67, 7.93, 5.58], [7.21, 1.27, 7.15], [9.69, 1.13, 0.18], [6.6, 8.68, 7.24], [9.44, 5.15, 3.16], [4.48, 1.35, 4.55], [3.99, 6.0, 7.33], [6.85, 5.38, 2.43], [3.18, 3.7, 7.94], [2.76, 8.61, 2.73], [8.86, 4.83, 5.48], [3.88, 5.2, 9.85], [1.1, 5.73, 5.05], [5.68, 5.2, 5.93], [1.66, 2.05, 8.87], [8.93, 6.44, 1.18], [4.85, 2.02, 2.3], [3.33, 4.31, 5.2], [9.23, 2.81, 8.55], [4.63, 0.39, 6.81], [6.74, 7.97, 1.23], [8.8, 2.39, 5.8], [4.97, 7.15, 2.77], [2.1, 4.72, 3.05], [0.58, 8.93, 6.08], [7.27, 3.78, 7.43], [7.59, 9.29, 3.44], [9.3, 7.3, 4.94], [2.25, 0.06, 7.4], [0.87, 3.34, 6.57], [4.26, 8.31, 8.11], [6.79, 7.05, 4.62], [0.87, 4.6, 8.66], [0.09, 1.57, 2.41]], "Fe": [[9.12, 9.07, 1.3], [2.37, 7.67, 6.68], [5.63, 0.33, 0.63], [8.19, 7.69, 9.17], [8.45, 3.52, 1.06], [5.13, 2.79, 6.31], [9.86, 0.83, 7.51], [0.88, 6.94, 2.92], [1.21, 7.84, 0.76], [2.21, 2.77, 1.68], [3.26, 6.59, 4.26], [5.09, 9.52, 2.97], [3.03, 6.4, 1.64], [8.22, 3.23, 3.5], [8.32, 9.87, 5.56], [3.67, 0.39, 9.3], [4.4, 4.5, 2.22], [0.7, 1.02, 5.11], [2.49, 1.0, 3.24], [7.74, 0.24, 9.29], [7.6, 1.13, 1.97], [6.24, 4.27, 0.07], [0.37, 8.83, 8.78], [7.66, 6.25, 6.95], [4.01, 2.66, 0.19], [0.8, 3.22, 4.22], [0.28, 9.32, 3.48], [0.97, 5.2, 0.97], [2.72, 2.05, 5.87], [2.25, 6.68, 8.97], [6.82, 1.54, 4.4], [4.12, 8.31, 0.63], [8.44, 5.18, 9.14], [5.59, 2.1, 8.62]], "P": [[8.33, 7.33, 3.0], [5.25, 4.41, 8.1], [2.0, 5.3, 6.93], [6.04, 9.58, 5.18], [8.76, 8.34, 7.1]]}}, "density": {"method": "The volume that VASP's r²SCAN gave after the learned potential's quench.", "known_error": "Against 31 measured amorphous metals it was 3% high on average, and its root-mean-square error in a change was 9%.", "g_per_cm3": 7.66}}